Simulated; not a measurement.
{"formula": "HC(NH2)2SnI3", "space_group": "Amm2", "property": "elastic stiffness", "method": {"name": "r²SCAN, from the stresses under small strains with the atoms relaxed, at 0 K", "program": "dft", "known_error": "In our tests of r²SCAN on semiconductors and insulators without moments, the bulk modulus was typically 6% from the measured one (167 crystals), and the shear modulus 4%, mostly too high (57)."}, "notes": ["The values leave out spin–orbit coupling.", "The remaining notes are on the crystal's structure and ground state.", "With spin–orbit coupling a gap in r²SCAN is usually too narrow, so it needn't be nearer the real one than the gap without."], "caution": "Some of these results are doubtful; see the notes after them.", "structure": {"cell": {"a": 6.483, "b": 8.69, "c": 9.141}, "sites": [["Sn", "2a", 0, 0, 0], ["C", "2b", 0.5, 0, 0.475], ["N", "4c", 0.3226, 0, 0.5421], ["H", "2b", 0.5, 0, 0.3562], ["H", "4c", 0.1925, 0, 0.4817], ["H", "4c", 0.3104, 0, 0.6525], ["I", "2b", 0.5, 0, -0.015], ["I", "4d", 0, 0.2431, 0.2781]], "relaxed_in": "r²SCAN", "starting_structure": "a calculated one from the Materials Project"}, "values": {"bulk_modulus_GPa": null, "shear_modulus_GPa": null, "young_modulus_GPa": null, "poisson_ratio": null, "elastically_stable": null, "elastic_constants_GPa": null, "density_g_per_cm3": 3.51}, "ground_state": {"method": "r²SCAN", "program": "dft", "energy_above_hull_meV_per_atom": 58, "magnetic_order": "none"}, "notes_on_the_results": {"notes": ["A strain of about 1% moves atoms by up to 0.90 Å, too far for the stresses to be taken as linear in it, so there are no reliable elastic constants. The crystal is very soft along that motion, or unstable. Atoms of the site H2, counting that element's sites in the structure's order, move furthest, one of them roughly along b, under the strain ε₃ = +1%, ε₆ = −1.5% (x along a and y in the plane of a and b).", "A linear fit to the stresses all the same gives, in GPa, C₁₁ = 32.5, C₁₂ = 6.5, C₁₃ = 6.2, C₂₂ = 23.1, C₂₃ = 10.1, C₃₃ = 13.9, C₄₄ = 12.1, C₅₅ = −17.2, C₆₆ = −18.5 (atoms relaxed under strains of about 1%, x along a and y in the plane of a and b). By those the crystal would be mechanically unstable, but such a fit can't show that it is. These numbers may be far off, and don't count as results.", "The remaining notes are on the crystal's structure and ground state.", "At its size, the gap in r²SCAN is typically 20 to 40% too narrow, by our tests, and can be under half the real one."]}, "run_times": {"this_property": ["r²SCAN relaxation in a fixed cell for the elastic constants, 6 runs (12 atoms, 200 k-points): from 40 s (10 steps) to 2.0 min (12 steps) on 16 vCPUs, summing to 8.4 min."]}}